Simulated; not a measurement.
{"material": "amorphous SiO₂/largely crystalline HfO₂ with an oxide layer of 75% Ge and 25% B", "family": "dipole layers between amorphous silica and largely crystalline hafnia", "design": {"dopant": "Ge", "codopant": "B", "share": 25}, "added_cations_1e14_per_cm2": {"B": 1.81, "Ge": 5.44}, "method": "Learned potentials made this structure. NEP89 quenched the two films, and PET-MAD relaxed them, and then, with every mass set to 25 u, melted the middle of the stack at 5000 K, held it at 3200 K for 4.5 ps, cooled it to 1400 K in 9 ps and then to 100 K, and relaxed it. r²SCAN at 500 eV (PAW, Γ point, dipole correction) then relaxed it for up to 12 steps, towards 0.12 eV/Å. Atoms tagged 0 stayed where the potentials put them, and those tagged 2 moved as one body. The undoped stacks' and crystalline oxides' values were calculated beforehand in the DFT code, with the same PAW files. A threshold shift is the vacuum step of a blank, which is the same stack with a layer of HfO₂, less this stack's.", "check_against_measurements": "This method missed its check: for six elements, differences between mean shifts were 0.32 V off, where 0.25 was allowed and predicting no change gives 0.44. That supports a large change's direction, and not its size. The other quantities are unchecked. No measured shift was compared for B. No measured shift was compared for Ge.", "limits": "There is no silicon channel, gate metal or fixed charge, and the layer was put at the interface by hand. The potentials have no explicit long-range electrostatics. PET-MAD's energies favour large dipoles more than r²SCAN's do, so it probably exaggerates differences between layers. The slab's free faces can set its gap. The melt's height is fixed by an assumed volume for each oxide, which the added thickness mostly repeats.", "note": "This is one small glass. Its step scatters from glass to glass by 0.6 to 1.2 V, depending on the layer, so only the mean of many is a prediction. A state's shares are as the DFT code divides it among the atoms, and another division would give other shares.", "zero_of_the_shifts": "The blank only adds HfO₂ to HfO₂, which should shift nothing, yet its vacuum step lies 0.26 ± 0.05 V from that of the stack with no layer, for an unknown cause. So the zero of these shifts is unsure by about that much, and those from the blank were mostly more negative than the measured ones. This layer's mean shift is negative from the blank and positive from the stack with no layer, so the calculation doesn't show which way it moves a threshold.", "threshold_shift_of_all_cells_V": {"mean": -0.161, "standard_error": 0.087, "cells": 124, "mean_from_the_stack_with_no_layer": 0.099}, "r2SCAN": {"vacuum_step_hafnia_less_silica_eV": -1.526, "slab_gap_eV": 4.127, "highest_filled_state_shares": {"Si": 0.0, "O": 0.95, "Hf": 0.04, "B": 0.0, "Ge": 0.0}, "lowest_empty_state_shares": {"Si": 0.01, "O": 0.59, "Hf": 0.19, "B": 0.01, "Ge": 0.21}, "threshold_shift_V": -0.566, "largest_force_left_eV_per_angstrom": 0.088, "dopants": {"B": {"effective_coordination_number": 2.96, "oxygen_bond_angstrom": 1.377, "share_of_its_oxygens_on_Si": 0.5, "share_of_its_oxygens_on_Hf": 0.33}, "Ge": {"effective_coordination_number": 4.1, "oxygen_bond_angstrom": 1.766, "share_of_its_oxygens_on_Si": 0.11, "share_of_its_oxygens_on_Hf": 0.61}}, "Si_O_Si_bridges": 45, "oxygens_on_one_Si": 6, "O_O_bonds": 0}, "structure_from_the_learned_potentials": {"cell_angstrom": [10.5, 10.5, 29.0], "elements": "Si O Si Si Si O O O O Si O O Si O O O O O Si O O Si O O Si Si O Si O Si O O O O Si O O Si O Si O O O Si Si O Si Si Si O Si O O O Si O O O O O O O O Si O O O O O Si O O O Hf Hf Hf Hf Hf Hf O Hf O Hf O O O O O Hf Hf O O O O Hf O O O Hf O O O O O Hf O O O O Hf Hf Hf Hf O O O O O O O O Hf O Hf O O O Hf O O O O Hf O O O O Hf O Hf O O Hf O O B O O O Ge O O O O O Ge Ge O O Ge B Ge O O O O Ge", "tags": "11110110001110111110001100100110001001000111100100111100011001000011011112122121111121212221122221111212121121221211221111211221112211222222122211111111111111111111111", "positions_angstrom": [[9.364, 8.643, 11.804], [8.832, 10.157, 11.795], [6.7, 7.744, 12.054], [2.401, 7.501, 9.46], [8.864, 7.868, 6.374], [10.306, 1.881, 11.632], [1.9, 6.548, 10.703], [5.533, 2.681, 6.711], [7.373, 4.471, 6.071], [2.384, 2.802, 8.926], [2.055, 7.329, 13.217], [9.271, 3.954, 10.362], [5.219, 5.023, 11.831], [10.433, 10.126, 8.602], [4.631, 10.2, 10.703], [8.662, 1.24, 9.747], [9.421, 8.031, 10.284], [3.251, 1.701, 9.725], [8.082, 7.497, 9.478], [9.747, 3.645, 5.422], [7.304, 3.575, 8.515], [9.928, 2.061, 5.802], [6.187, 6.228, 12.317], [0.251, 8.697, 12.608], [4.35, 5.27, 8.831], [6.373, 3.944, 7.221], [2.56, 9.024, 9.986], [0.784, 9.171, 7.59], [3.167, 4.187, 8.712], [5.9, 10.176, 13.91], [9.778, 2.854, 14.11], [6.188, 0.344, 5.692], [8.029, 0.079, 7.538], [1.421, 7.861, 8.275], [0.124, 3.334, 10.985], [2.064, 2.247, 7.463], [4.922, 0.519, 8.045], [6.115, 2.086, 11.982], [10.311, 8.581, 6.453], [8.949, 4.845, 6.204], [3.718, 6.763, 8.91], [2.168, 2.818, 14.264], [8.249, 7.795, 12.635], [8.515, 4.524, 9.066], [4.669, 0.925, 9.632], [1.906, 10.106, 6.906], [2.13, 1.106, 6.33], [8.878, 1.182, 11.347], [5.07, 1.144, 6.545], [5.334, 5.141, 7.562], [3.505, 9.23, 11.275], [4.037, 7.713, 11.578], [5.756, 1.858, 10.398], [7.896, 5.907, 9.59], [7.746, 10.481, 5.932], [3.649, 1.097, 5.746], [9.071, 6.394, 5.698], [5.153, 4.993, 10.213], [5.898, 8.892, 12.885], [9.815, 1.931, 7.431], [0.899, 1.515, 5.331], [5.498, 1.005, 13.037], [9.45, 4.824, 7.761], [9.256, 0.728, 8.37], [8.181, 7.773, 7.858], [7.981, 8.925, 5.492], [3.692, 5.283, 12.398], [7.722, 2.001, 12.094], [8.751, 1.072, 5.215], [2.888, 6.615, 12.021], [6.852, 8.067, 10.425], [1.068, 3.144, 9.725], [4.321, 2.46, 16.131], [7.089, 9.167, 23.356], [8.453, 9.307, 15.849], [8.839, 6.583, 22.257], [5.337, 1.332, 22.255], [3.752, 4.351, 19.83], [5.337, 6.581, 22.258], [4.082, 4.978, 17.947], [6.955, 5.237, 19.605], [4.784, 9.985, 15.133], [7.061, 6.166, 16.291], [0.292, 8.729, 18.414], [1.836, 10.462, 23.726], [1.785, 3.875, 19.83], [0.092, 5.175, 21.778], [6.496, 8.187, 16.02], [0.088, 9.17, 23.357], [1.837, 6.582, 22.262], [0.085, 10.424, 21.773], [6.827, 4.46, 17.562], [0.168, 6.019, 17.994], [3.586, 10.419, 21.771], [0.088, 3.918, 23.359], [7.089, 2.444, 21.967], [1.836, 2.768, 23.782], [5.246, 6.113, 20.188], [3.609, 0.431, 19.547], [1.788, 6.525, 20.048], [8.92, 6.345, 20.108], [8.839, 8.019, 23.784], [1.797, 0.915, 16.354], [5.337, 10.46, 23.728], [7.141, 10.455, 19.495], [0.089, 7.7, 21.967], [10.41, 1.056, 17.84], [7.895, 2.285, 16.187], [8.836, 10.461, 23.732], [0.011, 10.379, 19.662], [8.839, 1.332, 22.256], [3.588, 9.168, 23.355], [8.827, 2.41, 18.053], [1.838, 8.022, 23.785], [5.429, 0.754, 20.277], [8.871, 7.398, 16.385], [7.09, 10.418, 21.771], [3.587, 7.694, 21.97], [8.766, 9.116, 19.998], [5.251, 10.055, 18.105], [5.163, 5.835, 15.535], [1.954, 7.614, 18.415], [0.088, 2.452, 21.964], [5.484, 2.883, 17.723], [7.892, 4.989, 14.924], [7.089, 7.694, 21.968], [8.835, 5.21, 23.728], [8.946, 7.707, 18.538], [8.896, 1.145, 19.949], [3.947, 7.833, 17.182], [5.338, 2.768, 23.781], [3.584, 5.167, 21.775], [0.166, 4.914, 19.766], [1.702, 0.953, 20.151], [7.086, 5.168, 21.773], [3.587, 2.445, 21.968], [5.336, 5.209, 23.731], [3.587, 3.916, 23.358], [8.84, 2.769, 23.784], [1.835, 1.334, 22.253], [5.666, 3.632, 19.719], [5.338, 8.019, 23.782], [7.088, 3.916, 23.356], [1.838, 5.211, 23.738], [2.743, 9.217, 19.109], [1.58, 8.57, 12.818], [5.677, 3.588, 12.396], [7.138, 6.824, 18.29], [3.8, 2.316, 18.778], [8.709, 3.532, 15.307], [0.802, 4.233, 12.153], [0.581, 5.215, 14.802], [8.04, 9.629, 17.735], [7.379, 10.302, 14.536], [1.878, 3.72, 16.913], [3.894, 6.108, 16.625], [2.603, 2.444, 15.941], [10.243, 10.252, 15.855], [2.482, 9.583, 12.51], [0.761, 5.032, 16.547], [0.489, 0.57, 16.615], [5.132, 9.102, 16.638], [6.978, 1.654, 18.37], [8.96, 3.864, 19.404], [2.134, 6.363, 16.601], [9.772, 3.889, 16.762], [0.764, 3.757, 13.829]]}, "structure_after_r2SCAN": {"cell_angstrom": [10.5, 10.5, 29.0], "elements": "Si O Si Si Si O O O O Si O O Si O O O O O Si O O Si O O Si Si O Si O Si O O O O Si O O Si O Si O O O Si Si O Si Si Si O Si O O O Si O O O O O O O O Si O O O O O Si O O O Hf Hf Hf Hf Hf Hf O Hf O Hf O O O O O Hf Hf O O O O Hf O O O Hf O O O O O Hf O O O O Hf Hf Hf Hf O O O O O O O O Hf O Hf O O O Hf O O O O Hf O O O O Hf O Hf O O Hf O O B O O O Ge O O O O O Ge Ge O O Ge B Ge O O O O Ge", "tags": "11110110001110111110001100100110001001000111100100111100011001000011011112122121111121212221122221111212121121221211221111211221112211222222122211111111111111111111111", "positions_angstrom": [[9.408, 8.641, 11.787], [8.865, 10.153, 11.773], [6.746, 7.765, 12.035], [2.411, 7.516, 9.455], [8.864, 7.868, 6.374], [10.336, 1.874, 11.598], [1.922, 6.59, 10.721], [5.533, 2.681, 6.711], [7.373, 4.471, 6.071], [2.384, 2.802, 8.926], [2.116, 7.385, 13.226], [9.275, 3.962, 10.364], [5.245, 5.053, 11.823], [10.433, 10.126, 8.602], [4.665, 10.218, 10.681], [8.659, 1.243, 9.742], [9.455, 8.01, 10.274], [3.262, 1.718, 9.735], [8.106, 7.493, 9.471], [9.747, 3.645, 5.422], [7.304, 3.575, 8.515], [9.928, 2.061, 5.802], [6.22, 6.257, 12.297], [0.286, 8.709, 12.601], [4.35, 5.27, 8.831], [6.373, 3.944, 7.221], [2.589, 9.045, 9.958], [0.784, 9.171, 7.59], [3.167, 4.187, 8.712], [5.985, 10.223, 13.856], [9.984, 2.849, 14.056], [6.188, 0.344, 5.692], [8.029, 0.079, 7.538], [1.421, 7.861, 8.275], [0.137, 3.327, 10.948], [2.064, 2.247, 7.463], [4.922, 0.519, 8.045], [6.151, 2.122, 11.956], [10.311, 8.581, 6.453], [8.949, 4.845, 6.204], [3.718, 6.763, 8.91], [2.389, 2.863, 14.137], [8.292, 7.801, 12.627], [8.515, 4.524, 9.064], [4.686, 0.952, 9.625], [1.906, 10.106, 6.906], [2.13, 1.106, 6.33], [8.904, 1.181, 11.337], [5.07, 1.144, 6.545], [5.334, 5.141, 7.562], [3.526, 9.265, 11.247], [4.064, 7.755, 11.564], [5.774, 1.894, 10.377], [7.901, 5.908, 9.595], [7.746, 10.481, 5.932], [3.649, 1.097, 5.746], [9.071, 6.394, 5.698], [5.157, 5.007, 10.21], [5.961, 8.927, 12.851], [9.815, 1.931, 7.431], [0.899, 1.515, 5.331], [5.532, 1.036, 12.996], [9.45, 4.824, 7.761], [9.256, 0.728, 8.37], [8.181, 7.773, 7.858], [7.981, 8.925, 5.492], [3.726, 5.328, 12.406], [7.757, 2.017, 12.082], [8.751, 1.072, 5.215], [2.923, 6.66, 12.025], [6.888, 8.089, 10.412], [1.029, 3.119, 9.658], [4.543, 2.506, 16.019], [7.369, 9.235, 23.224], [8.638, 9.392, 15.71], [9.119, 6.651, 22.125], [5.617, 1.399, 22.122], [3.998, 4.406, 19.704], [5.617, 6.648, 22.126], [4.329, 5.025, 17.821], [7.218, 5.312, 19.478], [4.886, 10.006, 15.079], [7.295, 6.232, 16.174], [0.548, 8.801, 18.265], [2.116, 10.53, 23.593], [2.035, 3.939, 19.718], [0.372, 5.242, 21.645], [6.699, 8.248, 15.93], [0.368, 9.238, 23.224], [2.117, 6.649, 22.129], [0.365, 10.491, 21.64], [7.086, 4.534, 17.442], [0.408, 6.088, 17.851], [3.866, 10.486, 21.638], [0.368, 3.985, 23.226], [7.369, 2.512, 21.834], [2.116, 2.836, 23.65], [5.53, 6.204, 20.053], [3.882, 0.484, 19.418], [2.056, 6.593, 19.904], [9.203, 6.431, 19.98], [9.119, 8.086, 23.651], [2.01, 0.96, 16.2], [5.617, 10.528, 23.595], [7.406, 10.521, 19.373], [0.369, 7.768, 21.834], [10.647, 1.126, 17.702], [8.072, 2.356, 16.097], [9.116, 10.528, 23.599], [0.295, 10.454, 19.521], [9.119, 1.4, 22.124], [3.868, 9.235, 23.223], [9.067, 2.481, 17.948], [2.118, 8.089, 23.653], [5.698, 0.826, 20.151], [9.092, 7.491, 16.237], [7.37, 10.485, 21.639], [3.867, 7.761, 21.837], [9.037, 9.189, 19.864], [5.478, 10.114, 17.996], [5.401, 5.885, 15.415], [2.212, 7.683, 18.267], [0.368, 2.519, 21.831], [5.742, 2.951, 17.595], [8.113, 5.05, 14.799], [7.369, 7.762, 21.835], [9.115, 5.277, 23.596], [9.208, 7.789, 18.396], [9.173, 1.211, 19.824], [4.171, 7.856, 17.095], [5.618, 2.836, 23.648], [3.864, 5.234, 21.643], [0.43, 4.992, 19.636], [1.976, 1.023, 20.02], [7.366, 5.236, 21.64], [3.867, 2.512, 21.835], [5.616, 5.277, 23.598], [3.867, 3.984, 23.226], [9.12, 2.836, 23.652], [2.115, 1.401, 22.12], [5.92, 3.709, 19.578], [5.618, 8.087, 23.649], [7.368, 3.983, 23.224], [2.118, 5.278, 23.605], [2.976, 9.276, 18.997], [1.62, 8.612, 12.81], [5.719, 3.621, 12.379], [7.41, 6.89, 18.163], [4.065, 2.372, 18.661], [8.898, 3.581, 15.201], [0.902, 4.224, 12.058], [0.78, 5.242, 14.672], [8.278, 9.71, 17.608], [7.468, 10.38, 14.465], [2.096, 3.758, 16.792], [4.12, 6.14, 16.493], [2.828, 2.489, 15.816], [10.414, 10.356, 15.708], [2.502, 9.631, 12.472], [0.986, 5.078, 16.414], [0.696, 0.644, 16.467], [5.326, 9.138, 16.554], [7.229, 1.728, 18.281], [9.227, 3.933, 19.295], [2.37, 6.391, 16.452], [9.985, 3.949, 16.641], [0.951, 3.762, 13.735]]}, "run_times": ["melt and quench of 2 cells with the learned potential PET-MAD, 64 runs (167 atoms): 2,628 to 5,734 s each on 4 vCPUs (AMD EPYC, Intel Xeon).", "r²SCAN relaxation, 127 runs (167 atoms): 89 to 947 s each on 16 vCPUs (AMD EPYC, Intel Xeon).", "HSE06 single point, 4 runs (167 atoms): 550 to 1,149 s each on 16 vCPUs (AMD EPYC, Intel Xeon)."]}